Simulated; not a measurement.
{"formula": "Y3ScO6", "space_group": "Ia-3", "property": "surface energy and band edges", "of": {"face": "(1 1 1)", "termination": "3 O, with 3 O at 0.16 Å and 3 O at 0.43 Å beneath it as cut"}, "method": {"name": "r²SCAN on a slab, with HSE06 for the band edges that are marked so", "program": "dft", "known_error": "In our tests on ten faces, ionisation energies were on average 0.4 eV off in HSE06 and 0.8 in r²SCAN, and up to 1.1 and 1.7 too low (MgO), and seven faces' affinities 0.3 and 0.4 eV off on average, and up to 0.9 and 1.2; the surface energy is untested."}, "notes": ["The band edges are the crystal's own, and leave out the face's states in the gap.", "The cut breaks 9.6 Y–O (2.25 to 2.29 Å) and 3.2 Sc–O (2.17 Å) bonds per nm², for the two new faces together.", "The slab is bare and stoichiometric. A learned potential (PET-OMat) chose its cut and starting positions, from which r²SCAN relaxed it, with its middle held. A reconstruction may have been missed.", "The remaining notes are on the crystal's structure and ground state.", "The gap in r²SCAN is typically 20 to 30% too narrow, by our tests."], "caution": "The crystal's structure or ground state is in some doubt; see the notes after the results.", "values": {"surface_energy_J_per_m2": 1.05, "ionisation_energy_eV": 6.18, "electron_affinity_eV": 1.85, "ionisation_energy_hse06_eV": 6.89, "electron_affinity_hse06_eV": 1.52, "gap_at_face_eV": 3.7, "filled_surface_states_above_valence_top_eV": 0.45, "empty_surface_states_below_conduction_bottom_eV": 0.18, "tensile_surface_stress_averaged_over_directions_N_per_m": 0.7, "outer_atoms_move_out_from_slab_middle_A": {"O": -0.07}}, "structure": {"cell": {"a": 10.421}, "sites": [["Y", "24d", 0.2856, 0, 0.25], ["Sc", "8a", 0, 0, 0], ["O", "48e", 0.0921, 0.1357, 0.6277]], "relaxed_in": "r²SCAN", "starting_structure": "an ordered model of a disordered alloy, made by putting other elements into a structure from the Materials Project or the Crystallography Open Database and relaxing it with the learned potential PET-OMat", "slab": {"atoms": 240, "thickness_A": 18.1, "surface_cell": {"a": 14.74, "b": 14.74, "gamma": 60.0}}}, "ground_state": {"method": "r²SCAN", "program": "dft", "energy_above_hull_meV_per_atom": 29, "magnetic_order": "none"}, "notes_on_the_results": {"notes": ["The remaining notes are on the crystal's structure and ground state.", "The crystal lies 29 meV per atom above another structure of this formula, one built by analogy with a form of Ho₃ScO₆, in space group R-3."]}, "run_times": {"this_property": ["The learned potential PET-OMat, first guess at the structure, which DFT may not use (40 atoms): 9 s on 4 vCPUs (AMD EPYC).", "The learned potential PET-OMat, screening and relaxations of candidate slabs, 5 runs: from 15 s (at most 128 atoms) to 4.4 min (at most 200 atoms, 5 faces) on 16 vCPUs, summing to 14 min.", "r²SCAN relaxation in a fixed cell, 6 runs (cell with vacuum): from 41 s (80 atoms, 4 k-points, 5 steps) to 6.4 min (320 atoms, 2 k-points, 8 steps) on 16 vCPUs (AMD EPYC), summing to 16 min.", "r²SCAN single point, 11 runs: from 19 s (40 atoms, 22 k-points) to 4.8 min (320 atoms, 2 k-points, cell with vacuum) on 16 vCPUs, summing to 18 min.", "r²SCAN single point, 2 runs (40 atoms): 23 s (32 k-points) and 59 s (36 k-points) on 4 vCPUs.", "r²SCAN single point with band energies, 3 runs (cell with vacuum): from 3.1 min (120 atoms, 9 k-points, bands at 14 k-points) to 9.0 min (320 atoms, 2 k-points, bands at 9 k-points) on 16 vCPUs (AMD EPYC), summing to 16 min.", "r²SCAN single point with band energies, 2 runs (40 atoms, bands at 1 k-point): 15 s (2×2×2 k-mesh) and 18 s (3×3×3 k-mesh) on 4 vCPUs (AMD EPYC).", "HSE06 single point with band energies (40 atoms, 2×2×2 k-mesh, bands at 1 k-point): 32 s on 16 vCPUs (AMD EPYC).", "HSE06 single point, 2 runs (cell with vacuum): 15 min (160 atoms, 1 k-point) and 50 min (80 atoms, 4 k-points) on 16 vCPUs (AMD EPYC).", "HSE06 single point, out of memory (200 atoms, 2 k-points, cell with vacuum): 2.0 min on 16 vCPUs (AMD EPYC).", "Together these used 35 vCPU-hours.", "These runs were for 3 cuts of its faces together."]}}